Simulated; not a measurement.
{"formula": "Rb4AuO4", "space_group": "I4/m", "property": "relaxed structure and formation energy", "method": {"name": "r²SCAN", "program": "our DFT code", "known_error": "On oxides and halides in our tests, it missed measured formation enthalpies by 0.07 eV per atom and volumes by 1% on average. Its competing phases and elements may have used any of our builds. Put on one zero, their energies agreed within 0.13 meV per atom in nine of ten, but about one magnetic run in fifty ended in another state."}, "notes": ["A learned potential took the relaxation's first steps, and DFT finished it. No distortion of lower symmetry was looked for, except any that an order of spins or orbitals brings, so the crystal may be unstable against one.", "The values with spin–orbit coupling rest on a further run, with no atom moved and the spins started along c. All the others leave it out. In our tests on six compounds, our DFT code and VASP differed by 0.01 eV per atom on average in the coupling's effect on the formation energy.", "The hull is built from a list of measured and predicted phases of these elements, in the same method. Most of those were relaxed by a learned potential and then loosely by DFT, which in a few left the potential's cell as it was.", "In our tests the cohesive energies of 22 transition metals missed by 0.4 eV per atom on average, and a compound carries its elements' errors in proportion.", "The formation energy is relative to bcc Rb, fcc Au and O₂ molecules.", "Our list of phases has no other structure of this formula, so none was compared.", "Its two gaps alone don't show whether spin–orbit coupling has inverted the bands.", "r²SCAN can choose the wrong magnetic order, or give one to a crystal that really has none."], "caution": "Some of these results are doubtful; see the notes after them.", "values": {"formation_energy_eV_per_atom": -1.054, "energy_above_hull_meV_per_atom": 54, "cohesive_energy_eV_per_atom": 3.03, "band_gap_eV": 0.12, "gap_is_direct": false, "least_direct_gap_eV": 0.15, "density_g_per_cm3": 5.28, "volume_Å3_per_atom": 21.08, "magnetic_order": "ferromagnetic", "kind_of_order_is_decided_in_this_method": false, "net_moment_μB_per_formula_unit": 1.0, "formation_energy_with_spin_orbit_eV_per_atom": -1.072, "band_gap_with_spin_orbit_eV": 0.09, "dimensions_of_bonding": 3, "is_polar": false, "nearest_neighbours_Å": {"Au–O": 1.99, "Rb–O": 2.67}, "neighbours": {"Rb": "5 O at 2.67 to 3.15 Å", "Au": "4 O at 1.99 Å [AuO₄ square]", "O": "1 Au at 1.99 Å and 5 Rb at 2.67 to 3.15 Å"}, "shortest_distances_of_other_pairs_Å": {"Rb–Rb": 3.59, "Rb–Au": 3.7}, "lowest_mixture_of_other_formulas": [{"formula": "Rb3AuO3", "space_group": "C2/m", "share_of_atoms": 0.778, "formation_energy_eV_per_atom": -1.102, "structure_is_from": "our own calculations"}, {"formula": "Rb2O2", "space_group": "Immm", "share_of_atoms": 0.222, "formation_energy_eV_per_atom": -1.125, "structure_is_from": "the Materials Project"}], "energy_above_that_mixture_meV_per_atom": 54}, "structure": {"cell": {"a": 8.155, "c": 5.706}, "sites": [["Rb", "8h", 0.204, 0.4047, 0], ["Au", "2a", 0, 0, 0], ["O", "8h", 0.0741, 0.7681, 0]], "relaxed_in": "r²SCAN", "before_relaxation": {"source": "a calculated one from the Alexandria database", "space_group": "I4/m", "cell": {"a": 8.5, "c": 5.664}, "sites": [["Rb", "8h", 0.2049, 0.3924, 0], ["Au", "2a", 0, 0, 0], ["O", "8h", 0.0694, 0.7719, 0]]}}, "notes_on_the_results": {"notes": ["The relaxed crystal is itself among the listed phases, one from Alexandria.", "The magnetic order is undecided, since the lowest states are too close to rank with confidence.", "The gap depends on the order: in r²SCAN and on the same k-points, another state, with opposed spins and no net moment, has a gap that is 0.11 eV wider.", "The band gap is indirect, from the zone-boundary point k = (0.5, 0.5, 0) to the zone-boundary point k = (0.5, 0.5, 0.5). Both edges of the gap belong to the minority spin. The least direct gap within one spin lies at the zone-boundary point k = (0.5, 0.5, 0). Here k is in the reciprocal axes of the conventional cell.", "In r²SCAN, a gap as narrow as this crystal's is often half the real one, or less."]}, "run_times": {"relaxation_and_ground_state": ["The learned potential PET-MAD, first guess at the structure, which DFT may not use (9 atoms): 13 s on 4 vCPUs (AMD EPYC).", "Our DFT code, r²SCAN single point, 4 runs (spin-polarised): from 8 s (9 atoms, 96 k-points, light settings) to 48 s (18 atoms, 128 k-points) on 4 vCPUs, summing to 81 s.", "Our DFT code, r²SCAN single point (18 atoms, 48 k-points, spin-polarised, light settings): 8 s on 16 vCPUs (AMD EPYC).", "Our DFT code, r²SCAN relaxation (9 atoms, 256 k-points, spin-polarised, 5 steps): 10 s on 16 vCPUs (AMD EPYC).", "Our DFT code, r²SCAN single point, 3 runs (light settings): from 4 s (9 atoms, 96 k-points) to 14 s (18 atoms, 48 k-points, spin-polarised) on 4 vCPUs, summing to 25 s.", "Our DFT code, r²SCAN single point (18 atoms, 96 k-points, spin-polarised, light settings): 8 s on 16 vCPUs (AMD EPYC).", "Our DFT code, r²SCAN single point with band energies, 3 runs (9 atoms, spin-polarised): from 5 s (81 k-points, bands at 12 k-points) to 20 s (256 k-points, bands at 107 k-points) on 4 vCPUs, summing to 41 s.", "Our DFT code, r²SCAN+SOC single point with band energies (9 atoms, 81 k-points, bands at 12 k-points): 59 s on 4 vCPUs (Intel Xeon 6975P-C).", "Our DFT code, r²SCAN+SOC single point with band energies (9 atoms, 81 k-points, with a search for the band edges over many further k-points): 69 s on 16 vCPUs (AMD EPYC).", "Together these used 40 vCPU-minutes."]}}